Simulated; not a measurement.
{"formula": "NaCa2InF8", "space_group": "Pmmm", "property": "spin–orbit splittings at the band edges", "method": {"name": "r²SCAN with spin–orbit coupling", "program": "dft", "known_error": "In our tests on 11 semiconductors with no atom heavier than tellurium, r²SCAN's split-off energies were typically 5% under the measured ones (in Carrier and Wei, arXiv:cond-mat/0403409), while its gaps are usually too narrow, and its spin splittings have had only one test against measurement (Sakano et al., arXiv:1205.3005)."}, "notes": ["The bands, and so the gap, were made self-consistent with spin–orbit coupling, with no atom moved.", "The crystal has an inversion, which with time reversal keeps every level twofold, so no band's spins are split.", "Coordinates of k are in the reciprocal axes of the conventional cell.", "The remaining notes are on the crystal's structure and ground state.", "The gap of a halide in r²SCAN is typically 25 to 35% too narrow, by our tests."], "structure": {"cell": {"a": 3.839, "b": 5.358, "c": 7.571}, "sites": [["Na", "1a", 0, 0, 0], ["Ca", "2t", 0.5, 0.5, 0.2387], ["In", "1c", 0, 0, 0.5], ["F", "2o", 0.5, 0.2556, 0], ["F", "2p", 0.5, 0.231, 0.5], ["F", "4u", 0, 0.2468, 0.2786]], "relaxed_in": "r²SCAN", "starting_structure": "a calculated one from the Alexandria database"}, "values": {"r²SCAN_gap_without_the_coupling_eV": 4.77, "r²SCAN_gap_with_the_coupling_eV": 4.78, "valence_top_at": "zone-boundary point k = (0, 0, 0.5)", "conduction_bottom_at": "Γ", "valence_spin_splitting_meV": 0, "valence_spin_splitting_coefficient_α_eV_Å": 0, "conduction_spin_splitting_meV": 0, "conduction_spin_splitting_coefficient_α_eV_Å": 0}, "ground_state": {"method": "r²SCAN", "program": "dft", "energy_above_hull_meV_per_atom": 30, "magnetic_order": "none"}, "notes_on_the_results": {"notes": ["Without the coupling, neither edge is a threefold level that lies clear of the other bands, so no split-off energy is given."]}, "run_times": {"this_property": ["r²SCAN+SOC single point with band energies (12 atoms, 60 k-points, with a search for the band edges over many further k-points): 11 s on 16 vCPUs (Intel Xeon)."]}}